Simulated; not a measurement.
{"material": "amorphous Si₀.₆Be₀.₄O₁.₆ on 4H-SiC", "family": "amorphous insulators on GaN and silicon carbide", "design": {"channel": "4H-SiC", "host": "Si", "guest": "Be", "share": 0.4, "nitrogen": 0}, "what": "one cell of amorphous Si₀.₆Be₀.₄O₁.₆", "formula": "Be19O77Si29", "method": "Quenched from the melt with the learned potential PET-MAD, which also gave the vibrations, and relaxed with its cell in r²SCAN (our DFT code). The gap with vibrations is from one snapshot, so its difference from the gap at rest is noisy. A gap is at Γ. It passes over one filled level for every 20 anions, and up to as many empty ones that are spread over fewer than ten atoms. The optical permittivity is from r²SCAN in VASP.", "check_against_measurements": {"summary": "Barriers for holes were compared with 18 photoemission values from three groups, mostly of simple oxides on GaN. A change of insulator within one group's values was 0.63 eV off, against 1.03 eV for predicting no change, but among the metal oxides alone it was hardly better than predicting no change. Barriers for electrons failed the same check (1.6 eV off, no better than no change), and oxynitrides, the interface's own dipole and the other properties are unchecked.", "properties": {"barrier for holes": {"bar": "missed, with an error in a change of 0.63 eV, where 0.5 was allowed and predicting no change gives 1.03", "least_change_taken_as_resolved": "0.65 eV"}}, "failed": {"barrier for electrons": "an error in a change of 1.63 eV, against a bar of 0.50 and 1.60 for predicting no change"}}, "known_limit": "Against 12 measured cases on GaN and SiC, ten of this method's conduction edges were within about 0.8 eV, as often high as low. MgO's was about 3 eV too low, and that of an oxide of Al and Ti 1.5 eV too high. So a change in the barrier for electrons between insulators was no better than predicting none.", "caveats": ["By our own rule, a cell is partly crystallised if its cations' strongest Bragg peak is over half a perfect crystal's. Glassy ones have 0.15 to 0.4 of it, and some lie between.", "The hybrid's gaps of these glasses can miss those of real films by about 2 eV either way. Silica's is 9.9 eV against a measured 8.9 (Afanas'ev and Stesmans, 2000), and MgO's barriers on GaN are 2.3 eV for holes and 0.1 for electrons, against a measured 1.2 and 2.8 (Supardan and colleagues, 2019)."], "quench_ps": 14.1, "partly_crystallised": false, "density_g_cm3": 2.167, "optical_permittivity_zz": 2.209, "gap_ev": {"r2scan": 5.61, "hse06": 6.702, "dielectric_dependent_pbe0": 9.531, "dielectric_dependent_pbe0_with_vibrations": 9.138}, "cations": {"Be": {"anions_around": 3.158, "median_bond_angstrom": 1.573}, "Si": {"anions_around": 4.0, "median_bond_angstrom": 1.621}}, "largest_force_left_ev_angstrom": 0.037, "structure_from_learned_potential": {"lattice_angstrom": [[11.898, 0.0, 0.0], [0.0, 11.898, 0.0], [0.0, 0.0, 11.898]], "sites_fractional": [["O", 0.7811, 0.47, 0.8768], ["O", 0.2815, 0.4354, 0.358], ["Si", 0.6469, 0.1885, 0.1727], ["O", 0.1332, 0.6134, 0.0239], ["Si", 0.0547, 0.6425, 0.251], ["O", 0.1515, 0.5043, 0.5159], ["O", 0.818, 0.81, 0.8602], ["Be", 0.4731, 0.0625, 0.8305], ["Be", 0.2281, 0.9577, 0.4902], ["O", 0.3629, 0.5637, 0.5305], ["O", 0.8618, 0.2336, 0.5198], ["O", 0.3182, 0.3496, 0.5494], ["Si", 0.8748, 0.6092, 0.6699], ["Be", 0.1934, 0.1769, 0.5318], ["O", 0.5271, 0.2219, 0.1205], ["Be", 0.1318, 0.8734, 0.9068], ["O", 0.3719, 0.7971, 0.2804], ["Si", 0.8952, 0.5393, 0.9083], ["O", 0.451, 0.766, 0.5307], ["Be", 0.2184, 0.0352, 0.2129], ["O", 0.8414, 0.745, 0.656], ["O", 0.6389, 0.7432, 0.7387], ["O", 0.9672, 0.2413, 0.0273], ["Si", 0.4516, 0.7694, 0.0241], ["O", 0.7545, 0.2557, 0.1219], ["O", 0.3742, 0.8743, 0.0006], ["Be", 0.2907, 0.4142, 0.0484], ["O", 0.0864, 0.2344, 0.5105], ["O", 0.6079, 0.9245, 0.5386], ["O", 0.3627, 0.6673, 0.063], ["O", 0.9813, 0.4572, 0.9706], ["Be", 0.4058, 0.5875, 0.1601], ["Si", 0.2392, 0.8181, 0.2843], ["O", 0.4207, 0.9645, 0.4433], ["O", 0.9666, 0.2253, 0.319], ["O", 0.9816, 0.7325, 0.174], ["Be", 0.9247, 0.76, 0.9114], ["Si", 0.3497, 0.2819, 0.6635], ["O", 0.49, 0.618, 0.2485], ["O", 0.64, 0.2057, 0.3071], ["Si", 0.8544, 0.1817, 0.0586], ["O", 0.3511, 0.4719, 0.1575], ["Si", 0.753, 0.815, 0.7402], ["O", 0.2348, 0.9515, 0.6258], ["O", 0.1862, 0.9754, 0.9726], ["O", 0.3375, 0.0562, 0.2578], ["Si", 0.3669, 0.0756, 0.3847], ["O", 0.7627, 0.5342, 0.6672], ["Si", 0.1782, 0.8309, 0.6773], ["O", 0.5511, 0.1129, 0.921], ["Si", 0.9715, 0.2702, 0.4502], ["O", 0.9082, 0.8365, 0.4627], ["Si", 0.4977, 0.7521, 0.2546], ["Si", 0.9979, 0.1097, 0.2555], ["O", 0.0493, 0.826, 0.644], ["O", 0.3318, 0.3573, 0.769], ["O", 0.9588, 0.5857, 0.5718], ["O", 0.6676, 0.056, 0.1262], ["O", 0.1567, 0.3765, 0.0584], ["O", 0.2475, 0.7295, 0.6173], ["O", 0.3712, 0.3188, 0.9944], ["Si", 0.0247, 0.5229, 0.4715], ["Si", 0.0793, 0.4883, 0.0605], ["O", 0.5192, 0.0119, 0.7223], ["O", 0.3366, 0.1095, 0.0429], ["O", 0.9005, 0.6522, 0.9857], ["Be", 0.7954, 0.9765, 0.1621], ["Si", 0.2782, 0.4653, 0.4908], ["O", 0.6069, 0.3112, 0.4994], ["O", 0.0337, 0.806, 0.9557], ["O", 0.967, 0.4075, 0.4377], ["Si", 0.3717, 0.6809, 0.599], ["Si", 0.6277, 0.0028, 0.6466], ["O", 0.4906, 0.3742, 0.3188], ["Be", 0.3438, 0.393, 0.8855], ["Si", 0.2503, 0.0921, 0.9357], ["Be", 0.9482, 0.8085, 0.575], ["O", 0.4483, 0.1803, 0.4151], ["O", 0.7939, 0.0294, 0.449], ["O", 0.6575, 0.926, 0.9415], ["O", 0.9386, 0.5926, 0.7886], ["O", 0.1167, 0.1094, 0.195], ["O", 0.2125, 0.9025, 0.1763], ["O", 0.3323, 0.2701, 0.203], ["Be", 0.265, 0.6075, 0.9935], ["Si", 0.5121, 0.8661, 0.4638], ["O", 0.5865, 0.5357, 0.8019], ["Be", 0.7624, 0.8649, 0.9682], ["Si", 0.876, 0.9421, 0.3893], ["O", 0.43, 0.6628, 0.721], ["O", 0.2674, 0.1713, 0.647], ["O", 0.1795, 0.6963, 0.2577], ["Si", 0.3656, 0.3872, 0.2646], ["O", 0.2474, 0.0854, 0.4537], ["O", 0.198, 0.8331, 0.8086], ["O", 0.8265, 0.8772, 0.0754], ["O", 0.1646, 0.1924, 0.9238], ["O", 0.5713, 0.8135, 0.3522], ["O", 0.4799, 0.2372, 0.6632], ["O", 0.823, 0.8967, 0.2686], ["O", 0.8893, 0.0855, 0.16], ["Be", 0.2839, 0.0526, 0.6999], ["Be", 0.2692, 0.9135, 0.0578], ["Be", 0.8804, 0.8185, 0.1772], ["O", 0.0432, 0.5208, 0.1876], ["Si", 0.6579, 0.0543, 0.9769], ["O", 0.0116, 0.6174, 0.3749], ["O", 0.2979, 0.4983, 0.9425], ["O", 0.7384, 0.9437, 0.7038], ["O", 0.5194, 0.7164, 0.9185], ["O", 0.9895, 0.0069, 0.344], ["O", 0.3331, 0.067, 0.8249], ["O", 0.6679, 0.3425, 0.7171], ["Be", 0.0927, 0.2611, 0.005], ["Be", 0.0274, 0.7075, 0.0415], ["O", 0.5371, 0.7922, 0.1287], ["O", 0.2021, 0.8711, 0.4015], ["Be", 0.7886, 0.1339, 0.5158], ["Si", 0.5416, 0.6655, 0.7959], ["Si", 0.6977, 0.4661, 0.7667], ["Si", 0.6075, 0.2605, 0.626], ["Si", 0.3951, 0.2234, 0.0889], ["Si", 0.5463, 0.2692, 0.3846], ["O", 0.783, 0.1157, 0.9595], ["O", 0.6731, 0.1348, 0.611]]}, "structure_after_r2scan": {"lattice_angstrom": [[11.633, -0.081, -0.163], [-0.081, 11.997, -0.341], [-0.163, -0.341, 12.192]], "sites_fractional": [["O", 0.777, 0.4808, 0.8654], ["O", 0.287, 0.4243, 0.367], ["Si", 0.6504, 0.1845, 0.1757], ["O", 0.1344, 0.6083, 0.0319], ["Si", 0.0442, 0.6392, 0.2494], ["O", 0.1492, 0.5106, 0.5091], ["O", 0.8351, 0.8198, 0.8582], ["Be", 0.4714, 0.0625, 0.83], ["Be", 0.2238, 0.9637, 0.4864], ["O", 0.3644, 0.5706, 0.5307], ["O", 0.8636, 0.2325, 0.5231], ["O", 0.3133, 0.3628, 0.5659], ["Si", 0.8738, 0.6146, 0.6654], ["Be", 0.1946, 0.1809, 0.5323], ["O", 0.5331, 0.2252, 0.1216], ["Be", 0.1326, 0.8726, 0.9028], ["O", 0.3725, 0.7916, 0.2781], ["Si", 0.8983, 0.5429, 0.897], ["O", 0.4472, 0.773, 0.5222], ["Be", 0.2182, 0.0253, 0.2191], ["O", 0.8394, 0.7491, 0.6548], ["O", 0.6439, 0.7495, 0.7518], ["O", 0.9705, 0.2385, 0.0388], ["Si", 0.4518, 0.7598, 0.0286], ["O", 0.7609, 0.2502, 0.1323], ["O", 0.3631, 0.8539, 0.0028], ["Be", 0.2906, 0.4107, 0.056], ["O", 0.0909, 0.2449, 0.5099], ["O", 0.6145, 0.9205, 0.5477], ["O", 0.3712, 0.6551, 0.0704], ["O", 0.9821, 0.457, 0.9552], ["Be", 0.4161, 0.5813, 0.1657], ["Si", 0.2375, 0.8147, 0.2814], ["O", 0.43, 0.9735, 0.4455], ["O", 0.9626, 0.2191, 0.326], ["O", 0.9754, 0.7294, 0.1744], ["Be", 0.935, 0.7585, 0.9112], ["Si", 0.3526, 0.2876, 0.6664], ["O", 0.5063, 0.6223, 0.2478], ["O", 0.642, 0.1994, 0.3071], ["Si", 0.8589, 0.1751, 0.0685], ["O", 0.3531, 0.4688, 0.1698], ["Si", 0.7589, 0.8225, 0.7443], ["O", 0.2311, 0.961, 0.619], ["O", 0.188, 0.9722, 0.9751], ["O", 0.3409, 0.049, 0.2611], ["Si", 0.3693, 0.0764, 0.3863], ["O", 0.7595, 0.5381, 0.6606], ["Si", 0.1699, 0.8432, 0.6628], ["O", 0.55, 0.1058, 0.9257], ["Si", 0.9698, 0.2724, 0.4532], ["O", 0.8818, 0.8354, 0.4549], ["Si", 0.5036, 0.7555, 0.2546], ["Si", 0.9959, 0.102, 0.2651], ["O", 0.0427, 0.8367, 0.6155], ["O", 0.3514, 0.3508, 0.7811], ["O", 0.955, 0.5938, 0.5658], ["O", 0.6655, 0.0519, 0.1244], ["O", 0.1537, 0.3762, 0.0617], ["O", 0.2442, 0.7407, 0.6099], ["O", 0.3716, 0.315, 0.0031], ["Si", 0.0184, 0.5257, 0.4666], ["Si", 0.0735, 0.4854, 0.0572], ["O", 0.5206, 0.0208, 0.7215], ["O", 0.3439, 0.1052, 0.0429], ["O", 0.904, 0.6541, 0.9788], ["Be", 0.7937, 0.9724, 0.1591], ["Si", 0.2782, 0.4675, 0.4948], ["O", 0.619, 0.3067, 0.4983], ["O", 0.0493, 0.7977, 0.9606], ["O", 0.9583, 0.4073, 0.4392], ["Si", 0.3709, 0.6932, 0.5939], ["Si", 0.6323, 0.0066, 0.6519], ["O", 0.4996, 0.3737, 0.3224], ["Be", 0.3481, 0.3846, 0.8974], ["Si", 0.252, 0.0864, 0.9385], ["Be", 0.9319, 0.8084, 0.5613], ["O", 0.4468, 0.1877, 0.4129], ["O", 0.7814, 0.0326, 0.4394], ["O", 0.6592, 0.9192, 0.9393], ["O", 0.9404, 0.5981, 0.7826], ["O", 0.1173, 0.1001, 0.2102], ["O", 0.2091, 0.8934, 0.1754], ["O", 0.3345, 0.2668, 0.2039], ["Be", 0.2666, 0.5982, 0.0034], ["Si", 0.515, 0.8708, 0.4647], ["O", 0.5785, 0.5421, 0.785], ["Be", 0.7712, 0.8667, 0.9639], ["Si", 0.8618, 0.9403, 0.3843], ["O", 0.4298, 0.6853, 0.7154], ["O", 0.2654, 0.1779, 0.6488], ["O", 0.1732, 0.6924, 0.2601], ["Si", 0.3697, 0.3841, 0.2701], ["O", 0.2485, 0.0884, 0.4537], ["O", 0.1777, 0.852, 0.792], ["O", 0.8314, 0.8744, 0.0729], ["O", 0.165, 0.1857, 0.9313], ["O", 0.5759, 0.8213, 0.3545], ["O", 0.4805, 0.2378, 0.6473], ["O", 0.8118, 0.8945, 0.2611], ["O", 0.8904, 0.0797, 0.1638], ["Be", 0.279, 0.0614, 0.6995], ["Be", 0.2628, 0.9044, 0.0595], ["Be", 0.8756, 0.8162, 0.1739], ["O", 0.0271, 0.5196, 0.1782], ["Si", 0.6575, 0.0472, 0.9792], ["O", 0.0031, 0.6109, 0.3689], ["O", 0.2971, 0.488, 0.9527], ["O", 0.7434, 0.9499, 0.713], ["O", 0.5167, 0.709, 0.9209], ["O", 0.9821, 0.002, 0.3482], ["O", 0.3289, 0.0661, 0.8247], ["O", 0.6697, 0.3463, 0.7118], ["Be", 0.0945, 0.2576, 0.0099], ["Be", 0.0316, 0.7053, 0.0442], ["O", 0.5391, 0.7944, 0.1322], ["O", 0.2033, 0.8758, 0.3949], ["Be", 0.7869, 0.1336, 0.514], ["Si", 0.54, 0.6727, 0.7947], ["Si", 0.6933, 0.4741, 0.7556], ["Si", 0.6117, 0.2595, 0.6197], ["Si", 0.398, 0.2224, 0.0914], ["Si", 0.552, 0.2684, 0.3838], ["O", 0.7859, 0.1072, 0.9676], ["O", 0.6774, 0.1345, 0.6122]]}, "run_times": ["r²SCAN and HSE06 on the channel's crystal in our DFT code (8 atoms): 8 s on 16 vCPUs (Intel Xeon).", "melt, quench and vibrations of the glass with PET-MAD, 6 runs (125 atoms): 1,884 to 1,982 s each on 4 vCPUs (AMD EPYC).", "r²SCAN relaxation of the glass in our DFT code, 6 runs (125 atoms): 118 to 364 s each on 16 vCPUs (AMD EPYC).", "levels of the glass in our DFT code, once with HSE06 and twice with dielectric-dependent PBE0, 6 runs (125 atoms): 246 to 397 s each on 16 vCPUs (AMD EPYC, Intel Xeon).", "melt and quench of the insulator on the channel with PET-MAD, 10 runs (297 atoms): 698 to 1,826 s each on 16 vCPUs (AMD EPYC, Intel Xeon).", "r²SCAN relaxation of the stack in our DFT code, 10 runs (393 atoms): 160 to 346 s each on 16 vCPUs (AMD EPYC, Intel Xeon)."]}